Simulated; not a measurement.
{"formula": "C2H8BiGeNS4", "space_group": "P2_1", "property": "band gap under pressure", "method": {"name": "r²SCAN+rVV10, from cells of slightly less and more volume with the shape and atoms relaxed, at 0 K", "program": "dft", "known_error": "In our tests of r²SCAN on nine mostly stiff crystals without moments, the gap's dE/d ln V was on average 1.0 eV from the measured one and its dE/dP 7 meV per GPa, though a soft crystal's error per GPa can be many times that."}, "notes": ["The slopes leave out spin–orbit coupling, which can change them.", "The remaining notes are on the crystal's structure and ground state.", "Without spin–orbit coupling, the gap in r²SCAN+rVV10 of a compound of Pb, Bi or Po can be far wider than the real one, as it is in PbTe and Bi₂Te₃.", "With spin–orbit coupling a gap in r²SCAN+rVV10 is usually too narrow, so it needn't be nearer the real one than the gap without."], "caution": "Some of these results are doubtful; see the notes after them.", "values": {"gap_slope_with_pressure_meV_per_GPa": null, "gap_slope_with_log_volume_eV": null, "least_direct_gap_slope_with_log_volume_eV": null, "hydrostatic_bulk_modulus_GPa": null}, "structure": {"cell": {"a": 6.663, "b": 6.853, "c": 10.616, "beta": 106.26}, "sites": [["N", "2a", 0.1873, -0.0084, 0.3591], ["H", "2a", -0.0143, 0.1968, 0.4054], ["H", "2a", 0.033, 0.4556, 0.5349], ["H", "2a", 0.1404, 0.5113, 0.7052], ["H", "2a", 0.1743, 0.8492, 0.3222], ["H", "2a", 0.2176, 0.0811, 0.2882], ["H", "2a", 0.3656, 0.1456, 0.5241], ["H", "2a", 0.3506, 0.8899, 0.5471], ["H", "2a", 0.5104, -0.0158, 0.4507], ["Bi", "2a", 0.2644, 0.0789, 0.958], ["Ge", "2a", 0.2843, 0.5006, 0.1564], ["C", "2a", 0.0152, 0.5421, 0.617], ["C", "2a", 0.3664, 1.0033, 0.4786], ["S", "2a", 0.073, 0.5396, 0.2798], ["S", "2a", 0.0939, 0.4411, 0.9493], ["S", "2a", 0.4827, 0.2393, 0.1978], ["S", "2a", 0.4888, 0.7587, 0.1698]], "relaxed_in": "r²SCAN+rVV10", "starting_structure": "a calculated one from the Materials Project"}, "ground_state": {"method": "r²SCAN+rVV10", "program": "dft", "energy_above_hull_meV_per_atom": 24, "band_gap_eV": 2.35, "band_gap_with_spin_orbit_eV": 1.94, "magnetic_order": "none"}, "notes_on_the_results": {"notes": ["Under pressure the structure rearranges, with atoms moving by up to 0.23 Å, so the numbers that follow may be far off, and don't count as results. With 2% less and more volume (steps of 0.02 in ln V), and the shape and atoms relaxed, the pressure changes by +0.27 and −0.26 GPa, which is a bulk modulus of 13.2 GPa. Each 1% of volume changes a by 0.26%, b by 0.39% and c by 0.21%, and the angles too. The r²SCAN+rVV10 gap changes by −97 meV when squeezed and by +83 meV when stretched. Those make no single slope. The squeezed side alone gives a dE/d ln V of 4.86 eV and the stretched side 4.14, and neither counts as a result. The least direct gap changes by −66 meV when squeezed and by +52 meV when stretched. Those make no single slope. The squeezed side alone gives a dE/d ln V of 3.32 eV and the stretched side 2.58, and neither counts as a result.", "Its elastic constants didn't settle whether the structure is mechanically stable, and these results are for it with its symmetry kept."]}, "run_times": {"this_property": ["r²SCAN+rVV10 relaxation in a fixed cell, 9 runs (34 atoms, 90 k-points): from 23 s (1 step) to 1.9 min (12 steps) on 16 vCPUs (AMD EPYC), summing to 13 min.", "r²SCAN+rVV10 single point with band energies, 3 runs (34 atoms, 24 k-points, bands at 36 k-points): 14 to 17 s each on 16 vCPUs (AMD EPYC), summing to 46 s.", "Together these used 3.6 vCPU-hours."]}}